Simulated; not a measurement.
{"formula": "Rb4CaU3S12", "space_group": "Im-3m", "property": "refractive index and optical absorption", "method": {"name": "r²SCAN+rVV10 by independent particles, moved to HSE06's gap, without excitons, local fields, phonons or spin–orbit coupling", "program": "dft", "known_error": "In our tests on 54 crystals with direct gaps over 1.2 eV, it missed the refractive index measured below the gap by 3% on average, while Abbe numbers were about a quarter too high, and absorption near the edge was often only half the measured."}, "notes": ["The onsets share the error of HSE06's gap. In our three tests on gaps that end in an empty f level, HSE06 without spin–orbit coupling lay 0 to 1.1 eV above the measured optical gap.", "The remaining notes are on the crystal's structure and ground state.", "The ground state's two gaps alone don't show whether spin–orbit coupling has inverted the bands.", "With spin–orbit coupling a gap in r²SCAN+rVV10 is usually too narrow, unless the bands are inverted, so it needn't be nearer the real one than the gap without."], "caution": "Some of these results are doubtful; see the notes after them.", "structure": {"cell": {"a": 10.358}, "sites": [["Rb", "8c", 0.25, 0.25, 0.25], ["Ca", "2a", 0, 0, 0], ["U", "6b", 0, 0.5, 0.5], ["S", "12d", 0.25, 0, 0.5], ["S", "12e", 0.2647, 0, 0]], "relaxed_in": "r²SCAN+rVV10", "starting_structure": "a calculated one from the Alexandria database"}, "values": {"refractive_index_at_long_wavelengths": 2.93, "electronic_permittivity": 8.59, "refractive_index_at_589_nm": 2.11, "abbe_number": null, "onset_of_direct_absorption_at_1_per_μm_eV": 1.3, "onset_above_band_gap_eV": 0.03, "onset_of_direct_absorption_at_10_per_μm_eV": 1.38, "direct_absorption_at_589_nm_per_μm": 34, "efficiency_of_an_ideal_solar_cell_0.5_μm_thick_by_direct_absorption_percent": 32.0}, "ground_state": {"method": "r²SCAN+rVV10", "program": "dft", "energy_above_hull_meV_per_atom": 62, "magnetic_order": "none"}, "notes_on_the_results": {"notes": ["Every transition is moved up by 0.65 eV, which makes the least direct gap 1.30 eV, as in HSE06. The band gap in HSE06 is 1.27 eV, and without phonons nothing is absorbed between the two. The calculated cell is nearly 4 copies of a smaller one, whose bands it folds together, so the least direct gap here may be an indirect gap of that smaller cell.", "The transition across r²SCAN+rVV10's least direct gap, at Γ in this cell's folded zone, is weak: its Kane energy 2|p|²/m is 0.39 eV, as a mean over polarisations. Several states lie at each end, and the Kane energy is summed over those at one end. The first transition at that point whose mean Kane energy is 1 eV or more lies 0.48 eV higher. But absorption is strong just above that gap, so the transition across the least direct gap doesn't describe the edge.", "Up to 8 eV, the mean ε₂, smoothed by 0.1 eV, has 5 peaks, of which the lowest in energy and the most prominent are 11 at 1.5 eV, 7.8 at 4.6 eV, 5.8 at 5.8 eV and 3.8 at 6.9 eV.", "Light of 589 nm lies above the direct gap, so the index there is the real part of a complex one, which we haven't tested and which can change fast with the wavelength. The index doesn't rise from 656 nm to 486, where it is 2.83 and 1.89, so it has no Abbe number.", "Sunlight (AM1.5G) offers 36.8 mA/cm² above the band gap of 1.27 eV, of which a film 500 nm thick on a mirror, with no reflection at its front, absorbs 35.7. With only the radiative loss of a perfect absorber with that gap, a film's efficiency would be 32.0%. That is as uncertain as the absorption near the edge.", "The shift exceeds the gap that it corrects, so the strength of the absorption near the edge is uncertain. With an empty 5f shell, the real absorption can begin far under HSE06's gap. UO₃'s begins about 1 eV under it (Wei et al., Chem. Sci. 16, 6744, 2025), and uranyl salts absorb from 2.5 eV (Skrodzki et al., Sci. Rep. 8, 11629, 2018), though our HSE06 gives UO₂F₂ a gap of 5.0 eV. If p, d or f levels of uranium form a band edge, spin–orbit coupling mixes them, which can brighten a weak or forbidden transition, though not one that parity forbids. r²SCAN+rVV10 misplaces the f levels of uranium, so the transitions from or to them are unreliable.", "Spin–orbit coupling, which is left out, narrows the band gap by 0.45 eV, and may move the onsets by as much. A solar cell's efficiency could be far from this one.", "The remaining notes are on the crystal's structure and ground state.", "At its size, the gap in r²SCAN+rVV10 is typically 20 to 40% too narrow, by our tests, and can be under half the real one."]}, "run_times": {"this_property": ["HSE06 single point with band energies (20 atoms, 3×3×3 k-mesh, bands at 3 k-points): 68 s on 16 vCPUs (AMD EPYC).", "r²SCAN+rVV10 single point with independent-particle optics (20 atoms, 4×4×4 k-mesh, 220 bands, k·p interpolation between the k-points): 48 s on 4 vCPUs (AMD EPYC).", "r²SCAN+rVV10 single point with independent-particle optics (20 atoms, 4×4×4 k-mesh, 1 k-point for the optics, 72 empty bands): 28 s on 4 vCPUs (AMD EPYC).", "Together these used 23 vCPU-minutes."]}}